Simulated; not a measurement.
{"formula": "Mg14MnGa", "space_group": "Amm2", "property": "relaxed structure and formation energy", "method": {"name": "r²SCAN", "program": "dft", "known_error": "On magnetic metals in our tests, it missed measured formation enthalpies by 0.08 eV per atom and volumes by 2% on average. Its competing phases and elements may have used any of our builds. Put on one zero, their energies agreed within 0.13 meV per atom in nine of ten, but about one magnetic run in fifty ended in another state."}, "notes": ["A learned potential took the relaxation's first steps, and DFT finished it. No distortion of lower symmetry was looked for, except any that an order of spins or orbitals brings, so the crystal may be unstable against one.", "The hull is built from a list of measured and predicted phases of these elements, in the same method. Most of those were relaxed by a learned potential and then loosely by DFT, which in a few left the potential's cell as it was.", "In our tests the cohesive energies of 22 transition metals missed by 0.4 eV per atom on average, and a compound carries its elements' errors in proportion.", "The states at the Fermi level are averaged over about 0.1 eV.", "A label such as Mg1 counts that element's sites, in the structure's order.", "The formation energy is relative to hcp Mg, antiferromagnetic δ-Mn (lower in r²SCAN than its usual form) and α-Ga.", "The relaxed crystal is itself among the listed phases, one from the Materials Project.", "r²SCAN can give a metal moments that are too large, or that the real one lacks, and can choose the wrong order."], "structure": {"cell": {"a": 10.079, "b": 6.265, "c": 10.85}, "sites": [["Mg", "2a", 0, 0, 0.0006], ["Mg", "2a", 0, 0, 0.5001], ["Mg", "4c", 0.254, 0, 0.1665], ["Mg", "4c", 0.2527, 0, 0.6658], ["Mg", "4d", 0, 0.2506, 0.7523], ["Mg", "4e", 0.5, 0.2484, 0.7479], ["Mg", "8f", 0.2617, 0.2489, 0.4201], ["Mn", "2b", 0.5, 0, 0.5033], ["Ga", "2b", 0.5, 0, 0.0018]], "relaxed_in": "r²SCAN", "before_relaxation": {"source": "a calculated one from the Alexandria database", "space_group": "Amm2", "cell": {"a": 10.182, "b": 6.249, "c": 10.84}, "sites": [["Mg", "2a", 0, 0, 0.0001], ["Mg", "2a", 0, 0, 0.5], ["Mg", "4c", 0.2523, 0, 0.1672], ["Mg", "4c", 0.255, 0, 0.6652], ["Mg", "4d", 0, 0.2496, 0.7522], ["Mg", "4e", 0.5, 0.2495, 0.7468], ["Mg", "8f", 0.2639, 0.2477, 0.4208], ["Mn", "2b", 0.5, 0, 0.5028], ["Ga", "2b", 0.5, 0, 0.0021]]}}, "values": {"formation_energy_eV_per_atom": 0.006, "energy_above_hull_meV_per_atom": 45, "cohesive_energy_eV_per_atom": 1.87, "band_gap_eV": 0.0, "states_at_fermi_level_per_eV_per_atom": 0.38, "unenhanced_sommerfeld_coefficient_mJ_per_K2_per_mol_of_atoms": 0.9, "density_g_per_cm3": 2.25, "volume_Å3_per_atom": 21.41, "magnetic_order": "ferromagnetic", "kind_of_order_is_decided_in_this_method": true, "net_moment_μB_per_formula_unit": 3.99, "dimensions_of_bonding": 3, "is_polar": true, "nearest_neighbours_Å": {"Mg–Ga": 3.0, "Mg–Mn": 3.0, "Mg–Mg": 3.04}, "neighbours": {"Mg1, Mg2 and Mg5": "12 Mg at 3.11 to 3.20 Å [anticuboctahedron]", "Mg3": "1 Ga at 3.06 Å and 11 Mg at 3.07 to 3.16 Å [anticuboctahedron]", "Mg4": "1 Mn at 3.05 Å and 11 Mg at 3.07 to 3.18 Å [anticuboctahedron]", "Mg6": "8 Mg at 3.04 to 3.15 Å, 2 Mn at 3.08 and 3.19 Å and 2 Ga at 3.10 and 3.16 Å [anticuboctahedron]", "Mg7": "1 Mn at 3.00 Å, 1 Ga at 3.00 Å and 10 Mg at 3.04 to 3.20 Å [anticuboctahedron]", "Mn": "10 Mg at 3.00 to 3.19 Å and 2 Ga at 3.13 Å [anticuboctahedron]", "Ga": "10 Mg at 3.00 to 3.16 Å and 2 Mn at 3.13 Å [anticuboctahedron]"}, "lowest_mixture_of_other_formulas": [{"formula": "Mg", "share_of_atoms": 0.703}, {"formula": "Mg3Mn2Ga", "space_group": "Fd-3m", "share_of_atoms": 0.188, "formation_energy_eV_per_atom": -0.124, "structure_is_by_analogy": true}, {"formula": "Mg5Ga2", "space_group": "Ibam", "share_of_atoms": 0.109, "formation_energy_eV_per_atom": -0.142, "structure_is_from": "the Materials Project"}], "energy_above_that_mixture_meV_per_atom": 45}, "notes_on_the_results": {"notes": ["Another structure of this formula, one from the Materials Project in space group P-6m2, is level with the crystal, and has nearly the same volume."]}, "run_times": {"relaxation_and_ground_state": ["The learned potential PET-OMat, first guess at the structure, which DFT may not use (16 atoms): 17 s on 4 vCPUs (AMD EPYC).", "r²SCAN single point (16 atoms, 32 k-points, spin-polarised): 24 s on 4 vCPUs (AMD EPYC).", "r²SCAN single point, 12 runs (spin-polarised): from 17 s (16 atoms, 128 k-points, light settings) to 4.9 min (64 atoms, 192 k-points) on 16 vCPUs, summing to 13 min.", "r²SCAN relaxation, 7 runs (spin-polarised, 4 steps): from 38 s (16 atoms, 120 k-points) to 8.0 min (64 atoms, 192 k-points) on 16 vCPUs (AMD EPYC), summing to 16 min.", "r²SCAN relaxation, 2 runs (64 atoms, spin-polarised): 24 min (30 k-points, 4 steps) and 90 min (96 k-points, 3 steps) on 32 vCPUs (Intel Xeon).", "r²SCAN single point, 2 runs (64 atoms, spin-polarised): 20 min (112 k-points) and 72 min (96 k-points) on 32 vCPUs (Intel Xeon).", "r²SCAN single point with band energies (16 atoms, 768 k-points, bands at 126 k-points, spin-polarised): 88 s on 16 vCPUs (AMD EPYC).", "Together these used 118 vCPU-hours."]}}